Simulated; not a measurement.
{"formula": "CoNi3", "space_group": "Pm-3m", "property": "magnetic moments under pressure", "method": {"name": "r²SCAN, from cells of slightly less and more volume with the shape and atoms relaxed, at 0 K", "program": "dft", "known_error": "In our tests of r²SCAN on three strongly magnetic metals, the net moment's fall with pressure was within 12% of the measured one in two of them, but three times too small in YFe₂, and in 29 crystals whose d ln m/d ln V was 1 or more, another meta-GGA found no magnetic order in half, and typically differed by a factor of two in the rest."}, "notes": ["The remaining notes are on the crystal's structure and ground state.", "r²SCAN puts the magnetic metals Cr, Fe and Co too low in energy beside many of their compounds, so one that has been made can seem unstable, most of all where that element is among its competing phases.", "r²SCAN can give a metal moments that are too large, or that the real one lacks, and can choose the wrong order."], "structure": {"cell": {"a": 3.492}, "sites": [["Co", "1a", 0, 0, 0], ["Ni", "3c", 0, 0.5, 0.5]], "relaxed_in": "r²SCAN", "starting_structure": "a calculated one from the Materials Project"}, "values": {"log_moment_slope_with_log_volume": 0.46, "hydrostatic_bulk_modulus_GPa": 214}, "ground_state": {"method": "r²SCAN", "program": "dft", "energy_above_hull_meV_per_atom": 29, "magnetic_order": "ferromagnetic"}, "notes_on_the_results": {"notes": ["With 2% less and more volume (steps of 0.02 in ln V), and the shape and atoms relaxed, in the same magnetic order, the pressure changes by +4.50 and −4.08 GPa, which is a bulk modulus of 214 GPa.", "The integral of the spin density's size, which is 1.22 μB per atom, changes by −0.92% when squeezed and by +0.94% when stretched, so d ln m/d ln V is 0.46. The net moment changes by −0.030 and +0.031 μB per formula unit.", "The remaining notes are on the crystal's structure and ground state.", "Another structure of this formula, one built by analogy with a form of CoPt₃, in space group R-3m, lies 13 meV per atom below the crystal."]}, "run_times": {"this_property": ["r²SCAN relaxation in a fixed cell, 3 runs (4 atoms, 5,324 k-points, spin-polarised, 1 step): 8 to 14 s each on 16 vCPUs (Intel Xeon), summing to 32 s."]}}